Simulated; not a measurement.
{"formula": "NiFeTa4O12", "space_group": "Cmmm", "property": "lattice thermal conductivity", "of": {"temperature_K": 600}, "method": {"name": "the phonons' Boltzmann equation with three-phonon, four-phonon and isotope scattering but none by spins, and wave-like tunnelling between branches, on forces from r²SCAN+U", "program": "The DFT code, phono3py 4.13 and FourPhonon 1.3, with our own scripts for the force constants", "known_error": "In our test of r²SCAN near 300 K on 7 crystals with such strongly damped phonons, it was typically a factor of 1.4 from the measured value, and mostly too low. None of those was a metal or a magnet, or held hydrogen."}, "notes": ["The crystal is taken as perfectly ordered, and any mixing of its elements on one kind of site, as in a solid solution, would usually lower the conductivity, and greatly if their masses differ widely.", "The conductivity is a mean over directions, for the perfect lattice as it is at 0 K, whether or not that survives to this temperature.", "The force constants were fitted to the forces in 40 randomly displaced supercells, with Born charges found by perturbation theory with PBEsol+U, on the crystal as relaxed in that, with a U of 3.5 eV on Fe and 6.2 eV on Ni.", "The strongest bonds set the cubic forces' share, which says little of a loosely held atom.", "The carriers' medians are weighted by the heat that each mode carries, and that of the free path needn't be the product of the other two. These medians follow whichever modes still carry the heat, so more scattering can raise them.", "Branches are counted from the lowest at each wavevector.", "The phonons' mesh has 490 wavevectors, and a listed mode's share of the heat is that of all its equivalent wavevectors together. The modes nearest Γ also stand for the longer waves that the mesh misses, so their shares, and those of the lowest frequencies, depend on the mesh. The four-phonon rates are sampled at random, so the lifetime and share of a mode that is scattered mostly that way can be far off.", "Tunnelling between branches is in the conductivity, and is left out of the shares of the heat and of the medians.", "An element's sites are numbered in the order in which the structure lists them.", "The heat capacity and the diffusivity too are the vibrations' alone.", "Wavevectors q are in the reciprocal axes of the conventional cell.", "The values leave out spin–orbit coupling.", "The remaining notes are on the crystal's structure and ground state.", "In our tests on oxides, the gap in r²SCAN with a U missed measured ones by 0.5 eV on average, and was about as often too wide as too narrow.", "r²SCAN+U can choose the wrong magnetic order, or give one to a crystal that really has none."], "caution": "Some of these results are doubtful; see the notes after them.", "values": {"conductivity_W_per_m_K": 3.2, "conductivity_by_axis_W_per_m_K": {"a": 3.3, "b": 3.3, "c": 3.0}, "isotopically_pure_conductivity_W_per_m_K": 3.2, "conductivity_in_100_nm_grains_W_per_m_K": 2.7, "conductivity_by_axis_within_one_100_nm_grain_W_per_m_K": {"a": 2.8, "b": 2.9, "c": 2.6}, "frequency_below_which_heat_is_carried_in_100_nm_grains_cm-1": {"50%": 91, "90%": 323}, "percent_of_heat_by_the_lowest_three_branches_in_100_nm_grains": 31, "lattice_thermal_diffusivity_mm2_per_s": 0.97, "isochoric_heat_capacity_MJ_per_m3_K": 3.33, "heat_carriers": {"median_free_path_nm": 7.3, "median_speed_km_per_s": 2.7, "median_lifetime_ps": 2.5, "percent_of_heat_capacity_that_carries_half_the_heat": 0.99}, "frequency_below_which_heat_is_carried_cm-1": {"50%": 74, "90%": 291}, "percent_of_heat_by_frequency_cm-1": {"0 to 50": 31, "50 to 100": 32, "100 to 150": 13, "150 to 200": 6, "200 to 250": 5, "250 to 300": 4, "300 to 350": 2, "350 to 400": 2, "400 to 450": 1, "over 450": 5}, "percent_of_heat_by_branch": {"1": 17, "2": 7, "3": 14, "4": 11, "5": 19, "6": 2, "7 to 54": 30}, "modes_that_carry_the_most_heat": [{"branch": 1, "at": "q = (1/7, 0, 0)", "equivalent_wavevectors": 2, "frequency_cm-1": 17, "speed_km_per_s": 2.4, "lifetime_ps": 120, "percent_of_heat": 4.2}, {"branch": 5, "at": "q = (0, 0, 1/5)", "equivalent_wavevectors": 2, "frequency_cm-1": 49, "speed_km_per_s": 6.6, "lifetime_ps": 14, "percent_of_heat": 3.9}, {"branch": 5, "at": "q = (1/7, 1/7, 1/5)", "equivalent_wavevectors": 8, "frequency_cm-1": 74, "speed_km_per_s": 5.6, "lifetime_ps": 4.8, "percent_of_heat": 2.9}, {"branch": 1, "at": "q = (0, 1/7, 0)", "equivalent_wavevectors": 2, "frequency_cm-1": 17, "speed_km_per_s": 2.3, "lifetime_ps": 79, "percent_of_heat": 2.7}, {"branch": 5, "at": "q = (0, 1/7, 1/5)", "equivalent_wavevectors": 4, "frequency_cm-1": 66, "speed_km_per_s": 6.0, "lifetime_ps": 6.0, "percent_of_heat": 2.4}, {"branch": 1, "at": "q = (0, 0, 1/5)", "equivalent_wavevectors": 2, "frequency_cm-1": 22, "speed_km_per_s": 2.7, "lifetime_ps": 40, "percent_of_heat": 1.9}, {"branch": 5, "at": "q = (1/7, 0, 1/5)", "equivalent_wavevectors": 4, "frequency_cm-1": 65, "speed_km_per_s": 6.0, "lifetime_ps": 4.8, "percent_of_heat": 1.9}, {"branch": 1, "at": "q = (1/7, 1/7, 0)", "equivalent_wavevectors": 4, "frequency_cm-1": 31, "speed_km_per_s": 2.8, "lifetime_ps": 21, "percent_of_heat": 1.8}], "heat_capacity_weighted_anharmonic_linewidth_percent_of_frequency": 7.5, "cubic_forces_at_classical_thermal_displacements_percent_of_harmonic": 20, "four_phonon_percent_of_heat_carrying_phonons_scattering": 22, "tunnelling_percent_of_conductivity": 26}, "structure": {"cell": {"a": 6.704, "b": 6.733, "c": 9.158}, "sites": [["Ni", "2a", 0, 0, 0], ["Fe", "2c", 0.5, 0, 0.5], ["Ta", "4k", 0, 0, 0.3296], ["Ta", "4l", 0, 0.5, 0.1676], ["O", "4h", 0.189, 0, 0.5], ["O", "4i", 0, 0.3107, 0], ["O", "8n", 0, 0.2935, 0.32], ["O", "8o", 0.2033, 0, 0.1745]], "relaxed_in": "r²SCAN+U (U = 2.4 eV on Ni and 2.5 eV on Fe)", "starting_structure": "a guess, made by putting other elements into another crystal's structure, and relaxing or resizing it with learned potentials"}, "ground_state": {"method": "r²SCAN+U", "program": "dft", "energy_above_hull_meV_per_atom": 1, "magnetic_order": "antiferromagnetic"}, "notes_on_the_results": {"notes": ["The forces are those of the antiferromagnetic state that was calculated, at 0 K. Its spins or orbitals then have less symmetry than the crystal, so the fit averages the force constants over their domains, and misses the harmonic forces by 0.7%. Heat that the spins carry is left out, and so is their scattering of phonons. That scattering would lower the lattice's part, above all where the spins are disordered. In our test at 300 K, MnF₂, MnO and MnTe, and NiO and Fe₂O₃ with a U, came out at 0.7 to 1.4 times their measured conductivities, but Cr₂O₃ at 3.4 times.", "The conductivity would be 26% higher without four-phonon scattering, and unchanged in the relaxation-time approximation.", "Our own correction for the longest sound waves, which phono3py's mesh samples poorly, gives 10% of the conductivity.", "The grains' walls are taken to scatter every phonon. The conductivity in grains includes 0.85 W/(m K) of tunnelling, which was calculated again with the walls' scattering added to the modes' widths. The values by axis within one grain include tunnelling.", "Tunnelling isn't calculated again for the mean values without four-phonon scattering and with one isotope of each element, but is held at 0.85 W/(m K).", "By the fitted force constants, the lowest optical mode at Γ is 39 cm⁻¹, moving the atoms mostly along a, with 99% of its kinetic energy on Ta (62% on Ta1 and 37% on Ta2); and the lowest mode of the waves that double the cell, at the zone-boundary point q = (1, 0, 0), is 36 cm⁻¹, moving the atoms mostly along a, with 99% of its kinetic energy on Ta (62% on Ta1 and 37% on Ta2). Under 40 cm⁻¹ the fit can be off by tens of cm⁻¹, and can hide a weak instability. A mode can be low because its atoms are heavy, so these shares needn't show which atom is held most loosely. But a separate calculation by frozen waves gave 25 cm⁻¹ for the lowest optical mode at Γ and 22 cm⁻¹ for the lowest mode of the waves that double the cell. So at least one of the two calculations is off there, and the conductivity may be too.", "At 600 K its phonons are strongly damped. Heat then also shifts their frequencies, which is left out, and can change the value by a third or more.", "A separate calculation of its harmonic spectrum, by frozen waves, found no imaginary mode at its own wavevectors."]}, "run_times": {"this_property": ["Drawing of randomly displaced supercells: 3 s on 4 vCPUs (Intel Xeon).", "r²SCAN+U single point, 44 runs (spin-polarised): from 44 s (108 atoms, 3 k-points) to 4.4 min (180 atoms, 2 k-points) on 16 vCPUs (AMD EPYC), summing to 80 min.", "PBEsol+U single point, 2 runs (36 atoms, 24 k-points, spin-polarised): 37 to 58 s each on 4 vCPUs (AMD EPYC).", "PBEsol+U single point (36 atoms, 90 k-points, spin-polarised): 35 s on 16 vCPUs (AMD EPYC).", "PBEsol+U search for the lowest filling of the orbitals (36 atoms, 6 k-points, spin-polarised, light settings): 1.8 min on 4 vCPUs (AMD EPYC).", "PBEsol+U relaxation (36 atoms, 24 k-points, spin-polarised, 5 steps): 24 s on 16 vCPUs (AMD EPYC).", "PBEsol+U single point with band energies, 2 runs (36 atoms, 90 k-points, spin-polarised): 64 s (bands at 47 k-points) and 74 s (bands at 72 k-points) on 16 vCPUs (AMD EPYC).", "PBEsol+U DFPT permittivity and Born charges with their ground state (36 atoms, 32 k-points, further k-points of its own for the field's response, spin-polarised): 4.2 min on 16 vCPUs (AMD EPYC).", "phono3py and FourPhonon, phonon Boltzmann transport with three-phonon scattering and randomly sampled four-phonon processes, after a fit of force constants to given forces (18 atoms, 490 three-phonon q-points): 5.2 min on 16 vCPUs (AMD EPYC).", "Together these used 25 vCPU-hours."]}}